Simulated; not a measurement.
{"formula": "CaSeO4", "space_group": "P2_1/c", "property": "refractive index and optical absorption", "method": {"name": "r²SCAN by independent particles, moved to HSE06's gap, without excitons, local fields, phonons or spin–orbit coupling", "program": "dft", "known_error": "In our tests on 54 crystals with direct gaps over 1.2 eV, it missed the refractive index measured below the gap by 3% on average, while Abbe numbers were about a quarter too high, and absorption near the edge was often only half the measured."}, "notes": ["The onsets share the error of HSE06's gap. In our tests on 19 crystals other than halides to which it gave over 6 eV, HSE06 missed the measured gap, mostly an edge of absorption, by 0.65 eV on average, and was usually too narrow.", "The remaining notes are on the crystal's structure and ground state.", "A crystal with this formula and space group has been made, but this one began from another, predicted structure, and needn't have the same arrangement of atoms.", "The gap in r²SCAN is typically 20 to 30% too narrow, by our tests."], "caution": "The crystal's structure or ground state is in some doubt; see the notes after the results.", "values": {"refractive_index_at_long_wavelengths": 1.69, "electronic_permittivity": 2.87, "refractive_index_at_589_nm": 1.71, "refractive_index_at_589_nm_by_polarisation": {"at 57° from a": 1.68, "at 26° from c": 1.73, "along b": 1.73}, "birefringence_at_long_wavelengths": 0.048, "birefringence_at_589_nm": 0.05, "abbe_number": 56, "onset_of_direct_absorption_at_1_per_μm_eV": 6.35, "onset_above_band_gap_eV": 0.32, "onset_of_direct_absorption_at_10_per_μm_eV": 6.98, "direct_absorption_at_589_nm_per_μm": 0, "efficiency_of_an_ideal_solar_cell_0.5_μm_thick_by_direct_absorption_percent": 0.0}, "structure": {"cell": {"a": 6.901, "b": 6.005, "c": 9.687, "beta": 121.35}, "sites": [["Ca", "4e", 0.1967, 0.1382, 0.3628], ["Se", "4e", 0.2308, 0.7012, 0.5545], ["O", "4e", 0.0026, 0.6875, 0.8949], ["O", "4e", 0.1754, 0.687, 0.7001], ["O", "4e", 0.2953, 0.0402, 0.0143], ["O", "4e", 0.4317, 0.6151, 0.0958]], "relaxed_in": "r²SCAN", "starting_structure": "a calculated one from the Alexandria database"}, "ground_state": {"method": "r²SCAN", "program": "dft", "energy_above_hull_meV_per_atom": 31, "magnetic_order": "none"}, "notes_on_the_results": {"notes": ["Every transition is moved up by 1.30 eV, which makes the least direct gap 6.16 eV, as in HSE06. The band gap in HSE06 is 6.02 eV, and without phonons nothing is absorbed between the two.", "The transition across r²SCAN's least direct gap, at Γ, is weak: its Kane energy 2|p|²/m is 0.65 eV, as a mean over polarisations. That is summed over the 4 transitions within about 0.03 eV of the lowest. The first transition at that point whose mean Kane energy is 1 eV or more lies 0.43 eV higher.", "Some polarisation reaches 1 per μm at 6.20 eV, and at 6.70 eV all of them do, a spread of 0.50 eV. The first polarisation lies along a and the last along b, 90° apart.", "Up to 13 eV, the mean ε₂, smoothed by 0.1 eV, has peaks of 2.2 at 8.3 eV, 3.4 at 9.5 eV and 4.4 at 12.2 eV.", "The remaining notes are on the crystal's structure and ground state.", "The crystal lies 31 meV per atom above another structure of this formula, one from the Materials Project in space group Cmce."]}, "run_times": {"this_property": ["HSE06 single point with band energies (24 atoms, 18 k-points, bands at 6 k-points): 39 s on 16 vCPUs (Intel Xeon).", "r²SCAN single point with independent-particle optics (24 atoms, 48 k-points, 193 bands, k·p interpolation between the k-points): 2.1 min on 4 vCPUs (Intel Xeon).", "r²SCAN single point with independent-particle optics (24 atoms, 48 k-points, 1 k-point for the optics, 66 empty bands): 46 s on 4 vCPUs (Intel Xeon).", "Together these used 22 vCPU-minutes."]}}